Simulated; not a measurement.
{"series": "Films of LuGe2 (space group Cmcm) with diffuse faces", "what_changes": "the face and the current's direction", "about": "These values are gathered from the members' own records, and the series may have further members that aren't given here. A pair of members is compared in the methods that have both. The methods disagree on it if two put it in opposite orders, each by more than any stated margin, and it's otherwise too close to tell if one is within that margin. Signs are counted likewise. A percentage is null where the mean size is within the margin. Agreement between methods doesn't show that they're right.", "quantities": [{"quantity": "the resistivity at 10 nm and 295 K, in µΩ cm", "methods_and_checks": ["Plane-wave PAW DFT, on perfect crystals, each at its functional's own 0 K lattice. Each film or square line is a flawless single crystal at 295 K, with the bulk's bands, and with walls that are assumed to scatter every electron diffusely. Grain boundaries, liners, surface states and confinement are left out, so the narrowest widths only show that model's limit. It's solved in the relaxation-time approximation, in which each state takes the transport time of the nearest patch of the Fermi surface in the bulk's full Boltzmann solution for scattering by phonons. A mean is over 192 evenly spread orientations, as for long grains in series. This model passed its lab check on elemental metals' films. With diffuse faces the main method differed from 16 measured rises in resistivity of thin single-crystal films, of 6 elemental metals and nearly all from one laboratory, by 39% on average (12 too low), where our limit for passing is 50%, and gave about half of the one magnet's. It differed from 12 less certain values by a factor of 1.5 on average. An earlier study of this model missed a stricter limit on more films. Lines are unchecked. No compound has a firm check. The indices count a conventional cell whose a, b and c are 3.95, 15.80 and 3.84 Å."], "members": [{"member": "(001), with the current along [100]", "r²SCAN": 30.8, "PBEsol": 29.1, "RPBE": 33.8, "r²SCAN with spin–orbit coupling": 31.3}, {"member": "(001), with the current at right angles to [100]", "r²SCAN": 59.5, "PBEsol": 37.8, "RPBE": 49.6, "r²SCAN with spin–orbit coupling": 60.7}, {"member": "(100), with the current along [001]", "r²SCAN": 21.5, "PBEsol": 18.1, "RPBE": 21.3, "r²SCAN with spin–orbit coupling": 21.7}, {"member": "(100), with the current at right angles to [001]", "r²SCAN": 57.6, "PBEsol": 37.1, "RPBE": 47.4, "r²SCAN with spin–orbit coupling": 58.8}, {"member": "(010), with the current along [001]", "r²SCAN": 19.1, "PBEsol": 16.4, "RPBE": 19.6, "r²SCAN with spin–orbit coupling": 19.4}, {"member": "(010), with the current at right angles to [001]", "r²SCAN": 25.3, "PBEsol": 23.9, "RPBE": 28.3, "r²SCAN with spin–orbit coupling": 25.8}, {"member": "(110), with the current along [001]", "r²SCAN": 21.4, "PBEsol": 18.2, "RPBE": 21.3, "r²SCAN with spin–orbit coupling": 21.7}, {"member": "(110), with the current at right angles to [001]", "r²SCAN": 56.0, "PBEsol": 36.3, "RPBE": 46.4, "r²SCAN with spin–orbit coupling": 57.1}, {"member": "(101), with the current along [10-1]", "r²SCAN": 23.9, "PBEsol": 21.1, "RPBE": 25.4, "r²SCAN with spin–orbit coupling": 24.3}, {"member": "(101), with the current at right angles to [10-1]", "r²SCAN": 59.5, "PBEsol": 37.9, "RPBE": 49.1, "r²SCAN with spin–orbit coupling": 60.8}, {"member": "(011), with the current along [100]", "r²SCAN": 30.7, "PBEsol": 29.0, "RPBE": 33.6, "r²SCAN with spin–orbit coupling": 31.2}, {"member": "(011), with the current at right angles to [100]", "r²SCAN": 57.8, "PBEsol": 37.5, "RPBE": 48.4, "r²SCAN with spin–orbit coupling": 58.9}, {"member": "(111), with the current along [10-1]", "r²SCAN": 23.8, "PBEsol": 21.1, "RPBE": 25.4, "r²SCAN with spin–orbit coupling": 24.2}, {"member": "(111), with the current at right angles to [10-1]", "r²SCAN": 58.3, "PBEsol": 37.3, "RPBE": 48.2, "r²SCAN with spin–orbit coupling": 59.5}], "agreement": {"margin": 0.4, "all methods": {"on_each_member's_sign": {"agree": 14, "disagree": 0}, "on_each_pair's_order": {"agree": 82, "disagree": 0, "too_close_to_tell": 9}}, "PBEsol against r²SCAN": {"on_each_member's_sign": {"agree": 14, "disagree": 0}, "on_each_pair's_order": {"agree": 82, "disagree": 0, "too_close_to_tell": 9}, "mean_difference": -10.3, "mean_absolute_difference_as_percent_of_the_mean_size": 26.5, "mean_absolute_difference_in_changes_between_members_as_percent_of_their_mean_size": 51.9}, "RPBE against r²SCAN": {"on_each_member's_sign": {"agree": 14, "disagree": 0}, "on_each_pair's_order": {"agree": 85, "disagree": 0, "too_close_to_tell": 6}, "mean_difference": -3.39, "mean_absolute_difference_as_percent_of_the_mean_size": 13.3, "mean_absolute_difference_in_changes_between_members_as_percent_of_their_mean_size": 33.9}, "r²SCAN with spin–orbit coupling against r²SCAN": {"on_each_member's_sign": {"agree": 14, "disagree": 0}, "on_each_pair's_order": {"agree": 86, "disagree": 0, "too_close_to_tell": 5}, "mean_difference": 0.729, "mean_absolute_difference_as_percent_of_the_mean_size": 1.9, "mean_absolute_difference_in_changes_between_members_as_percent_of_their_mean_size": 2.4}}}]}